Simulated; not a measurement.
{"formula": "Fe2Co3", "space_group": "I4/mmm", "property": "magnetic ground state among collinear orders", "method": {"name": "r²SCAN", "program": "dft", "known_error": "On metals of V to Ni other than oxides and halides in our tests, it told rightly whether a magnet has a net moment or is an antiferromagnet in 82 of 96, made strong magnets' net moments 14% too large on average, and gave moments to 13 of 22 that have no magnetic order. Its competing phases and elements may have used one too. Put on one zero, their energies agreed within 0.13 meV per atom in nine of ten, but about one magnetic run in fifty ended in another state."}, "notes": ["The moments are spins alone, and a site's is that within a sphere whose radius is about 0.4 of its atom's shortest bond.", "A label such as Co1 counts that element's sites, in the structure's order.", "Moments that are too large can reverse the polarisation's sign, as they do in iron.", "In our tests r²SCAN made most magnetic metals' net moments too large, a few by over half. A weak moment can be several times too large, and even a large one may not be real."], "caution": "Some of these results are doubtful; see the notes after them.", "structure": {"cell": {"a": 2.826, "c": 14.147}, "sites": [["Fe", "4e", 0, 0, 0.399], ["Co", "2a", 0, 0, 0], ["Co", "4e", 0, 0, 0.199]], "relaxed_in": "r²SCAN", "starting_structure": "a calculated one from the Alexandria database"}, "values": {"magnetic_order": "ferromagnetic", "kind_of_order_is_decided_in_this_method": true, "net_moment_μB_per_formula_unit": 11.33, "magnetisation_T": 2.34, "site_moments_μB": {"Fe": 3.03, "Co1": 1.92, "Co2": 1.98}, "spin_polarisation_at_fermi_level_percent": -38, "list_of_orders": [{"order": "parallel spins", "energy_meV_per_magnetic_atom": 0}, {"order": "spins opposed in none of the Co2–Fe pairs at 2.43 Å, none of the Co1–Fe pairs at 2.46 Å and all of the Co2–Co2 pairs at 2.46 Å", "energy_meV_per_magnetic_atom": 139}, {"order": "spins opposed in half of the Co2–Fe pairs at 2.43 Å, none of the Co1–Fe pairs at 2.46 Å and none of the Co2–Co2 pairs at 2.46 Å", "energy_meV_per_magnetic_atom": 207}]}, "ground_state": {"method": "r²SCAN", "program": "dft", "energy_above_hull_meV_per_atom": 0}, "notes_on_the_results": {"notes": ["By their coarse meshes of k-points, the list's energies can be several meV off.", "The polarisation is averaged over about 0.1 eV, and is negative since it favours the minority spin.", "This is the lowest state found from 21 collinear starts. The list's distances and energies, per Fe or Co atom, are from rougher runs with fewer k-points, on the structure relaxed from parallel spins. With the two compared states relaxed and with the full k-points, the best other state lies 137 meV per Fe or Co atom higher. The list leaves out further states, from +258 up."]}}